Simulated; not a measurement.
{"what": "the O 1s and Hf 4f XPS lines at a defect", "defect": "interstitial H", "place": "2.3 Å into the amorphous HfO₂ from interface 2, amorphous HfO₂ over amorphous Al₂O₃", "stack": "amorphous HfO₂ on amorphous Al₂O₃", "series": ["XPS lines: interstitial H in a stack of amorphous HfO₂ on amorphous Al₂O₃, by its depth at interface 2, amorphous HfO₂ over amorphous Al₂O₃"], "model": "The clean cell has 250 atoms and is 11.0 × 11.0 Å in the plane. It repeats 12 Å of amorphous HfO₂ and 11 Å of amorphous Al₂O₃, with no vacuum. The periodic stack has 12 Å of amorphous HfO₂ and 11 Å of amorphous Al₂O₃, with two abrupt interfaces and no hydrogen. Both glasses were melted and quenched together, with walls to keep their cations from mixing, on the learned potential NEP89, and then annealed on the learned potential PET-MAD, while a restraint kept the layers from polarising along the normal. This one was chosen from 8 that r²SCAN relaxed, by their energies, gaps, built-in fields and odd coordinations. r²SCAN aged it by keeping whichever of 210 local disturbances lowered it, and relaxed its atoms and its period at a fixed area. It is one model of many possible local structures.", "method": "XPS binding energies by ΔSCF in VASP 6.6.1, with plane waves to 420 eV and PAW potentials, in the screened hybrid HSE06, the meta-GGA r²SCAN and the GGA PBEsol, each self-consistent. A binding energy is the total energy with one core electron taken from one atom, less the ground state's, with the atoms held. The valence electrons relax about the hole. The hole is spherical and has no spin, and the other core electrons are frozen, so there are no multiplets, spin–orbit splittings, satellites or widths. The structures were relaxed beforehand in our DFT code's HSE06. The runs have the one k-point (¼, ¼, ¼). The electron leaves the cell, and the hole's periodic images are removed by this study's own solution of Komsa and Pasquarello's model, with the layers' calculated optical permittivities. That leaves a lone hole at its nearest interface, with the thick layer on each side going on for ever, and with any layer of under 8.5 Å between them as it is. No layer has free carriers. The defect has the lowest form that a search found near its site, from starts that were built by rule or proposed by learned potentials. It's named as it was built, and its bonds show what it became. Only a few of the added and near atoms have a hole. Most near ones were picked for a bond to an added atom or for the largest change of their potential in our DFT code, so they aren't typical. Each charge has the spin that a search for lower electronic states found in our DFT code, and keeps it with the hole. Of the charges that stayed at the defect, those given are up to three that HSE06 has lowest as the Fermi level crosses the gap of amorphous HfO₂, with the one at its top, and the neutral one of a bare O vacancy. None under −4 was tried, and those over +4 only for some impurities and added protons. The defect's own images are removed by that model too, with static permittivities, and its cell is lined up with the clean stack at the far atoms. The PAW files are Al_GW, H, Hf_sv_GW and O. VASP's warning from BRMIX comes once, as a charged cell's run starts from neutral atoms' densities, and is harmless there. Where mixing didn't settle, a run went on by direct minimisation, and any error from FEXCP is that first try's.", "known_errors": "Against measurements, this study's HSE06 values (r²SCAN's at metals) were off on average by 0.32 eV (28.4%) in 55 shifts of atoms at interfaces or defects (with the right sign in 50 of the 51 of 0.3 eV or more), 0.33 eV (12.1%) in 16 shifts between layers (with the right sign in 16 of the 16 of 0.3 eV or more) and 0.42 eV (42% of a typical shift of 1 eV) in 38 lines counted from another element's or from a metal's Fermi level. Our marks are 25% with nine right signs in ten for each of the first two groups, and 0.5 eV for the third. By those, the first misses. Without GeO₂'s values, whose miss led us to change Ge's PAW file, the first group was 0.29 eV (26.6%) off, and the first misses. 49 more measured values have no calculated one. A measured peak's assignment to a bonding is itself often inferred, and some were measured on another shell, as Ga's and Ge's 3d. Of the shifts in the first two groups, O's 12 were 0.50 eV (32.1%) off. As a test of the frozen core, HSE06's shifts between gas molecules were set against all-electron ΔSCF in PySCF: O 1s was, on average over 15 shifts, 0.02 eV (1%) off; Hf 4f was, on average over 3 shifts, 0.29 eV (21%) too large. In r²SCAN, a cell of twice the area moved six shifts in three clean stacks by up to 0.04 eV (4% of a shift of 1 eV), and a 4 × 4 mesh of k-points by up to 0.01. A shift between two layers includes this model's interface dipole. Its error can only be judged from the band offsets, which have the functional's own error too. In our DFT code's HSE06 its barrier for electrons from amorphous HfO₂ into amorphous Al₂O₃, as a mean over its interfaces, is 0.35 eV (126%) under the difference of their measured barriers on Si, and has the opposite sign, so which side's band edge is the higher is probably wrong here. Over this study's defects the size checks average 0.02, 0.03 and 0.07 eV at charges 0, ±1 and ±2 (about 9, 3 and 6% of the initial-state changes), though far-reaching forms have none. At ±3 and ±4, where few have one, the correction for the defect's images averages 0.4 eV (25%). No higher charge has one, so those are the least sure. ", "notes": ["With the defect in charge +1, 7 bonds beyond the defect's own atoms have formed or broken, so the changes include a rearrangement of the stack.", "With the defect in charge −1, 4 bonds beyond the defect's own atoms have formed or broken, so the changes include a rearrangement of the stack."], "conventions": "A shift is positive where the binding energy is higher, and counts from a layer's mean line in the clean stack: O 1s and Hf 4f from that of the amorphous HfO₂ and O 1s from that of the amorphous Al₂O₃. A mean line is that of the layer's regular inner atoms, with their mean initial state and the mean screening of up to three of them. A shift's initial-state part is that of the core's Kohn–Sham level in the ground state, and its final-state part is the rest, which comes from how the hole is screened. Where both layers have an element, each atom's shift counts from the layer in which it lies. No shift between the two layers is given, since this model's interface dipole is probably far from a real stack's. Each binding energy is calculated as a difference from the same line in a gas, and put on an absolute scale by the measured O 1s at 539.9 eV in H₂O (as given in Huang, J. Chem. Theory Comput., 20, 7990, 2024). A shift uses no measured value. The valence edge of amorphous HfO₂ is its bulk's, at the layer's middle in the clean stack, in each functional's own bands, and a crystal's includes spin–orbit coupling. Its distance from this cell's last filled level is our DFT code's, with r²SCAN's for PBEsol. A measurement from the Fermi level is higher by that level's height over the edge. An IAO charge is an atom's charge in our DFT code's intrinsic atomic orbitals, in HSE06, without the hole. Atoms keep their numbers in the clean stack. A depth counts from the plane that divides two layers, which an interface's own atoms can lie on either side of. Interface 1 is amorphous HfO₂ under amorphous Al₂O₃. Interface 2 is amorphous HfO₂ over amorphous Al₂O₃. Added atoms follow the last. A change is an atom's binding energy with the defect, less its own in the clean stack. Places in Å count from the defect's centre, with z across the layers. A size check is what a cell of twice the area, relaxed again, would add to a line's initial-state part, going by the potential at that atom in our DFT code's HSE06. The values don't include it.", "mean_lines_of_the_clean_stack": [{"line": "Hf 4f", "layer": "amorphous HfO₂", "inner_atoms": 21, "of_which_a_hole_counts_in_the_mean": 3, "shift_eV": "the zero", "Hf 4f binding energy from the valence edge of amorphous HfO₂, less that of gaseous HfF₄ from the vacuum, eV": {"HSE06": -11.55, "r²SCAN": -10.76, "PBEsol": -10.48}, "standard_deviation_of_their_initial_state_shifts_in_PBEsol_eV": 0.24, "slope_of_the_layer's_initial_state_shifts_along_z_in_PBEsol_eV_per_nm": 0.04, "part of the line that is screening by the other layers, in the continuum model, eV": 0.04}, {"line": "O 1s", "layer": "amorphous HfO₂", "inner_atoms": 39, "of_which_a_hole_counts_in_the_mean": 3, "shift_eV": "the zero", "O 1s binding energy from the valence edge of amorphous HfO₂, eV": {"HSE06": 527.45, "r²SCAN": 528.19, "PBEsol": 528.61}, "standard_deviation_of_their_initial_state_shifts_in_PBEsol_eV": 0.29, "slope_of_the_layer's_initial_state_shifts_along_z_in_PBEsol_eV_per_nm": 0.04, "part of the line that is screening by the other layers, in the continuum model, eV": 0.04}, {"line": "O 1s", "layer": "amorphous Al₂O₃", "inner_atoms": 39, "of_which_a_hole_counts_in_the_mean": 3, "shift_eV": "the zero", "standard_deviation_of_their_initial_state_shifts_in_PBEsol_eV": 0.45, "slope_of_the_layer's_initial_state_shifts_along_z_in_PBEsol_eV_per_nm": -0.36, "part of the line that is screening by the other layers, in the continuum model, eV": -0.07}], "the_same_atoms_in_the_clean_stack": [{"atom": "O219", "place": "2.3 Å into the amorphous HfO₂ from interface 2", "bonds_angstrom": {"Hf38": 2.06, "Hf3": 2.103, "Hf10": 2.406}, "bond_angles_degrees": [102, 110, 147], "iao_charge": -0.8, "O 1s shift, eV": {"HSE06": 0.04, "r²SCAN": 0.04, "PBEsol": 0.03}, "parts_of_PBEsol's_shift_eV": {"initial_state": 0.12, "final_state": -0.09}}, {"atom": "Hf3", "place": "3.1 Å into the amorphous HfO₂ from interface 2", "bonds_angstrom": {"O184": 1.977, "O175": 2.003, "O46": 2.09, "O219": 2.103, "O75": 2.132, "O207": 2.309}, "iao_charge": 1.5, "Hf 4f shift, eV": {"HSE06": -0.01, "r²SCAN": -0.01, "PBEsol": -0.02}, "parts_of_PBEsol's_shift_eV": {"initial_state": -0.06, "final_state": 0.04}}, {"atom": "O86", "place": "1.2 Å into the amorphous HfO₂ from interface 2", "bonds_angstrom": {"Al161": 1.991, "Hf38": 2.137, "Hf25": 2.199, "Hf37": 2.253}, "iao_charge": -0.82, "O 1s shift, eV": {"HSE06": 0.55, "r²SCAN": 0.53, "PBEsol": 0.48}, "parts_of_PBEsol's_shift_eV": {"initial_state": 0.26, "final_state": 0.22}}], "with_the_defect": [{"charge": "+1", "net_spin_moment_mu_B": 0, "Fermi levels at which our DFT code's HSE06 has it lowest of the charges that stayed at the defect, in eV over the valence edge of amorphous HfO₂ where that layer comes nearest, in a gap of 5.55 eV": [0.0, 3.77], "place": "1.9 Å into the amorphous HfO₂ from interface 2", "new_bonds_angstrom": {"Hf3–O86": 2.28, "Hf3–O199": 2.54, "Hf38–O87": 2.59, "O219–H251": 0.98}, "broken_bonds_angstrom": {"Hf10–O219": 2.9, "Hf38–O46": 3.19, "O86–Al161": 2.84, "Al144–O202": 2.55}, "atoms_with_a_hole": [{"atom": "O219", "which": "bonded to the added H", "place": "2.1 Å into the amorphous HfO₂ from interface 2", "bonds_angstrom": {"H251": 0.979, "Hf38": 2.166, "Hf3": 2.261}, "bond_angles_degrees": [105, 109, 110], "iao_charge": -0.78, "O 1s shift, eV": {"HSE06": 1.73, "r²SCAN": 1.71, "PBEsol": 1.55}, "parts_of_PBEsol's_shift_eV": {"initial_state": 0.91, "final_state": 0.64}, "change_eV": {"HSE06": 1.69, "r²SCAN": 1.67, "PBEsol": 1.52}, "parts_of_PBEsol's_change_eV": {"initial_state": 0.79, "final_state": 0.73}, "size_check_eV": 0.06}, {"atom": "Hf3", "which": "2.7 Å from the defect's centre", "place": "3.0 Å into the amorphous HfO₂ from interface 2", "bonds_angstrom": {"O75": 2.057, "O184": 2.066, "O175": 2.072, "O46": 2.101, "O219": 2.261, "O86": 2.276, "O207": 2.488, "O199": 2.541}, "iao_charge": 1.53, "Hf 4f shift, eV": {"HSE06": 0.44, "r²SCAN": 0.43, "PBEsol": 0.38}, "parts_of_PBEsol's_shift_eV": {"initial_state": 0.42, "final_state": -0.04}, "change_eV": {"HSE06": 0.46, "r²SCAN": 0.44, "PBEsol": 0.41}, "parts_of_PBEsol's_change_eV": {"initial_state": 0.48, "final_state": -0.07}, "size_check_eV": 0.03}, {"atom": "O86", "which": "3.4 Å from the defect's centre", "place": "1.4 Å into the amorphous HfO₂ from interface 2", "bonds_angstrom": {"Hf38": 2.126, "Hf25": 2.138, "Hf3": 2.276, "Hf37": 2.302}, "iao_charge": -0.79, "O 1s shift, eV": {"HSE06": 0.94, "r²SCAN": 0.89, "PBEsol": 0.84}, "parts_of_PBEsol's_shift_eV": {"initial_state": 0.76, "final_state": 0.08}, "change_eV": {"HSE06": 0.39, "r²SCAN": 0.36, "PBEsol": 0.36}, "parts_of_PBEsol's_change_eV": {"initial_state": 0.5, "final_state": -0.14}, "size_check_eV": 0.0}], "near_atoms_angstrom": {"H251": [0.0, 0.0, 0.0], "O219": [0.82, -0.49, 0.2], "O109": [-1.8, 0.35, -0.46], "O202": [0.58, 0.24, -2.45], "Hf38": [1.86, -0.94, -1.65], "Hf3": [0.27, -2.5, 1.07], "O46": [-0.71, -2.61, -0.78], "O207": [-2.03, -1.58, 1.22], "O198": [1.67, 2.46, -0.27], "O84": [-1.35, 0.96, 2.51], "Hf18": [-2.5, -1.69, -0.83], "O175": [0.45, -1.5, 2.87], "Al170": [-0.94, -0.04, -3.15], "Hf30": [-2.18, 2.23, -1.14], "Hf7": [-2.99, 0.31, 1.49], "O86": [1.89, -2.74, -0.51], "Hf10": [2.99, 1.33, 0.83]}, "PBEsol's initial-state changes of the near atoms' lines, with no hole, eV": {"O219 1s": 0.79, "O109 1s": 0.33, "O202 1s": -0.25, "Hf38 4f": 0.17, "Hf3 4f": 0.48, "O46 1s": -0.27, "O207 1s": -0.04, "O198 1s": 0.35, "O84 1s": 0.15, "Hf18 4f": 0.17, "O175 1s": 0.0, "Al170 2p": -0.08, "Hf30 4f": 0.24, "Hf7 4f": 0.12, "O86 1s": 0.5, "Hf10 4f": 0.22}}, {"charge": "−1", "net_spin_moment_mu_B": 0, "Fermi levels at which our DFT code's HSE06 has it lowest of the charges that stayed at the defect, in eV over the valence edge of amorphous HfO₂ where that layer comes nearest, in a gap of 5.55 eV": [3.79, 5.55], "place": "3.5 Å into the amorphous HfO₂ from interface 2", "new_bonds_angstrom": {"Hf3–H251": 1.91, "Hf8–O90": 2.31, "Hf16–H251": 1.95, "Hf36–O184": 2.46, "Hf37–O219": 2.37}, "broken_bonds_angstrom": {"Hf36–O52": 2.96}, "atoms_with_a_hole": [{"atom": "O219", "which": "2.3 Å from the defect's centre", "place": "2.4 Å into the amorphous HfO₂ from interface 2", "bonds_angstrom": {"Hf38": 2.054, "Hf3": 2.132, "Hf10": 2.373, "Hf37": 2.374}, "iao_charge": -0.78, "O 1s shift, eV": {"HSE06": 0.16, "r²SCAN": 0.15, "PBEsol": 0.17}, "parts_of_PBEsol's_shift_eV": {"initial_state": 0.19, "final_state": -0.02}, "change_eV": {"HSE06": 0.12, "r²SCAN": 0.1, "PBEsol": 0.14}, "parts_of_PBEsol's_change_eV": {"initial_state": 0.07, "final_state": 0.07}}, {"atom": "Hf3", "which": "bonded to the added H", "place": "3.3 Å into the amorphous HfO₂ from interface 2", "bonds_angstrom": {"H251": 1.907, "O184": 2.038, "O175": 2.057, "O46": 2.127, "O219": 2.132, "O75": 2.188, "O207": 2.193}, "iao_charge": 1.41, "Hf 4f shift, eV": {"HSE06": -0.59, "r²SCAN": -0.55, "PBEsol": -0.52}, "parts_of_PBEsol's_shift_eV": {"initial_state": -0.47, "final_state": -0.05}, "change_eV": {"HSE06": -0.57, "r²SCAN": -0.53, "PBEsol": -0.49}, "parts_of_PBEsol's_change_eV": {"initial_state": -0.41, "final_state": -0.08}}, {"atom": "O86", "which": "4.5 Å from the defect's centre", "place": "1.2 Å into the amorphous HfO₂ from interface 2", "bonds_angstrom": {"Al161": 1.95, "Hf25": 2.155, "Hf38": 2.167, "Hf37": 2.255}, "iao_charge": -0.82, "O 1s shift, eV": {"HSE06": 0.39, "r²SCAN": 0.37, "PBEsol": 0.34}, "parts_of_PBEsol's_shift_eV": {"initial_state": 0.07, "final_state": 0.27}, "change_eV": {"HSE06": -0.16, "r²SCAN": -0.16, "PBEsol": -0.14}, "parts_of_PBEsol's_change_eV": {"initial_state": -0.19, "final_state": 0.05}}], "near_atoms_angstrom": {"H251": [0.0, 0.0, 0.0], "Hf3": [0.08, -1.89, -0.24], "Hf16": [0.25, 0.53, 1.86], "O84": [-1.69, 0.98, 1.11], "O219": [1.72, -0.89, -1.17], "O175": [0.22, -1.49, 1.77], "O70": [1.87, 1.23, 0.92], "O207": [-2.08, -1.5, -0.34], "O109": [-1.82, 0.44, -2.04], "Hf7": [-3.14, 0.31, -0.15], "Hf10": [2.96, 1.1, -0.77], "O46": [-0.31, -2.28, -2.29], "O198": [1.56, 2.32, -1.83], "O184": [1.53, -3.2, 0.33], "O99": [-0.16, 2.48, 2.61], "O75": [-1.09, -3.53, 0.61], "Hf18": [-2.33, -1.61, -2.46], "O86": [2.33, -3.07, -2.36]}, "PBEsol's initial-state changes of the near atoms' lines, with no hole, eV": {"Hf3 4f": -0.41, "Hf16 4f": -0.43, "O84 1s": -0.27, "O219 1s": 0.07, "O175 1s": -0.26, "O70 1s": -0.19, "O207 1s": 0.04, "O109 1s": -0.09, "Hf7 4f": -0.09, "Hf10 4f": -0.11, "O46 1s": -0.04, "O198 1s": -0.08, "O184 1s": -0.18, "O99 1s": -0.24, "O75 1s": -0.35, "Hf18 4f": -0.18}}], "agreement_of_the_functionals_on_the_changes": {"margin": 0.1, "all methods": {"on_each_atom's_sign": {"agree": 5, "disagree": 0, "too_close_to_tell": 1}, "on_each_pair's_order": {"agree": 14, "disagree": 0, "too_close_to_tell": 1}}, "r²SCAN against HSE06": {"on_each_atom's_sign": {"agree": 5, "disagree": 0, "too_close_to_tell": 1}, "on_each_pair's_order": {"agree": 14, "disagree": 0, "too_close_to_tell": 1}, "mean_difference": -0.00833, "mean_absolute_difference_as_percent_of_the_mean_size": 3.8, "mean_absolute_difference_in_changes_between_atoms_as_percent_of_their_mean_size": 3.1}, "PBEsol against HSE06": {"on_each_atom's_sign": {"agree": 6, "disagree": 0}, "on_each_pair's_order": {"agree": 14, "disagree": 0, "too_close_to_tell": 1}, "mean_difference": -0.0217, "mean_absolute_difference_as_percent_of_the_mean_size": 10.9, "mean_absolute_difference_in_changes_between_atoms_as_percent_of_their_mean_size": 11.2}}, "median minutes for one hole on 32 CPUs, with each functional starting from the last one's orbitals": {"PBEsol": 4.2, "r²SCAN": 3.9, "HSE06": 28.3}, "run_times": ["single points of the ground state in VASP, in PBEsol, then r²SCAN, then HSE06, 3 runs (250 to 251 atoms): 2,597 to 2,923 s each on 32 vCPUs (AMD EPYC, Intel Xeon).", "single points with a core hole in VASP, in PBEsol, then r²SCAN, then HSE06, 18 runs (250 to 251 atoms): 1,602 to 3,916 s each on 32 vCPUs (AMD EPYC, Intel Xeon)."]}